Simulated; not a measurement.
{"formula": "NH4ScAs2O7", "space_group": "P2_1/c", "property": "point defect", "of": {"defect": "Sc vacancy"}, "method": {"name": "r²SCAN supercell at one k-point, searched from several starting structures in PBEsol, corrected for its size, and set against HSE06's band edges", "program": "VASP 6.6.1, with our DFT code for the band edges and the permittivity, and pydefect 0.10.1 for the correction"}, "notes": ["Charges from +3 to −3 were calculated, in a supercell of 120 atoms whose images lie 9.9 Å apart. There, at one mean-value k-point, away from Γ, VASP relaxed 60 defect structures with PBEsol, and then, with r²SCAN, the best at each charge that the defect held. A relaxation stops, often at its first step in the second functional, once it is predicted to gain under 4 meV more in the first or 8 meV in the second, and that gain is counted. One that runs out of steps may have up to 50 meV left. The size correction (after Kumagai and Oba) uses a static permittivity of 7.8 to 8.7 by axis.", "Only the nearest neighbours are listed, so longer bonds may be left out.", "The remaining notes are on the crystal's structure and ground state.", "The gap in r²SCAN is typically 20 to 30% too narrow, by our tests."], "caution": "Some of these results are doubtful; see the notes after them.", "structure": {"cell": {"a": 7.826, "b": 10.795, "c": 8.851, "beta": 107.8}, "sites": [["N", "4e", 0.1793, 0.1552, 0.0542], ["H", "4e", 0.1075, 0.1221, 0.1264], ["H", "4e", 0.0989, 0.2122, -0.0314], ["H", "4e", 0.2113, 0.08, -0.0023], ["H", "4e", 0.2967, 0.1964, 0.1214], ["Sc", "4e", 0.238, 0.6055, 0.2591], ["As", "4e", 0.1321, 0.5937, 0.8298], ["As", "4e", 0.4411, 0.6332, 0.6915], ["O", "4e", 0.0054, 0.5153, 0.2749], ["O", "4e", 0.0822, 0.7315, 0.741], ["O", "4e", 0.1467, 0.5964, 0.019], ["O", "4e", 0.306, 0.6121, 0.5075], ["O", "4e", 0.3435, 0.5493, 0.8156], ["O", "4e", 0.3582, 0.0691, 0.776], ["O", "4e", 0.4591, 0.7199, 0.2565]], "relaxed_in": "r²SCAN", "starting_structure": "a measured one from the Crystallography Open Database"}, "values": {"stable_charges": null, "transition_levels": null, "formation_energy_with_fermi_level_at_valence_band_top_eV": null, "formation_energy_with_fermi_level_in_mid_gap_eV": null}, "ground_state": {"method": "r²SCAN", "program": "our DFT code", "energy_above_hull_meV_per_atom": 20, "magnetic_order": "none"}, "notes_on_the_results": {"notes": ["The perfect crystal gains by a distortion that a defect or a carrier set off in another calculation, so it is probably unstable at 0 K, and these numbers are for the undistorted form.", "The band edges are HSE06's, by our DFT code, 5.9 eV apart. Aligned by the mean electrostatic potential, HSE06's valence-band top lies 0.80 eV below r²SCAN's, and its conduction-band bottom 0.44 eV above r²SCAN's, whose gap is 4.64 eV with the supercell's settings. Unless it is said below, a deep level stays put while those edges move, so its depth changes by that edge's shift.", "The defect's levels aren't settled, since at a charge of 0 a run didn't finish or didn't settle, and at a charge of +3 and +1 the whole cell rearranged. Started from the same rearrangement, the perfect supercell gains nothing that matters in PBEsol, so the rearrangement is the defect's own, and reaches too far for this cell.", "The study goes on without counting those runs of the defect, so none of the numbers below is settled. As the Fermi level rises through the gap, the defect's charge goes from +2 to +1, then 0, then −1, then −3. (+2/+1) lies 0.90 eV above the valence-band top and 5.00 eV below the conduction-band bottom. (+1/0) lies 1.53 eV above the valence-band top and 4.36 eV below the conduction-band bottom. (0/−1) lies 1.60 eV above the valence-band top and 4.29 eV below the conduction-band bottom. (−1/−3) lies 2.72 eV above the valence-band top and 3.17 eV below the conduction-band bottom. It takes more than one electron at once, but there the charge −2 lies 0.07 eV higher, so near that a negative U isn't shown.", "At a charge of −3, its 6 nearest O (at first 2.03 to 2.13 Å away) move by up to 0.3 Å outwards. At a charge of −1, one O atom nearby moves 1.2 Å, and then has 1 O at 1.47 Å, while 4 other O atoms move 0.6 to 0.9 Å. At a charge of 0, with one unpaired electron and 69% of the atoms' spin on three O, one O atom nearby moves 1.2 Å, and then has 1 O at 1.47 Å, while 4 other O atoms move 0.7 to 0.9 Å. At a charge of +1, one O atom nearby moves 2.8 Å, into the empty site, and then has 2 O at 1.39 to 1.52 Å. At a charge of +2, with one unpaired electron and 60% of the atoms' spin on three O, one O atom nearby moves 2.7 Å, into the empty site, and then has 2 O at 1.38 to 1.49 Å.", "Formation energy, not settled: 7.06 eV with the Fermi level in mid-gap (6.42 eV at the valence-band top and −1.78 eV at the conduction-band bottom), with a chemical potential, counted from the element at 0 K, of −6.76 eV for Sc, in equilibrium with solid As₂O₃ from the Materials Project, solid H₂O from the Materials Project, solid Sc(OH)₃ from the Materials Project and solid ScAsO₄·H₂O (structure by analogy). By these energies the crystal can't form from H₂, N₂ and O₂ at 1000 K and 1 bar (−0.71 eV for H, −1.03 eV for N and −1.10 eV for O), so, of the growths that its competing phases allow, the one that needs the least of those gases is taken, whether or not it is the best. Where the energy is below zero, the defect would form until it had moved the Fermi level. These energies put the crystal 19 meV per atom above its competing phases of other formulas, which is within the functional's error, so it is taken as level with them, which narrows the chemical potentials' range or fixes them.", "At a charge of −1 the defect can capture an electron from the conduction-band bottom, which frees 3.11 eV. Its luminescence isn't settled, since its levels aren't, so these numbers are only for information. The atoms then move, by 10.2 amu^½ Å in mass-weighted distance, and give 3.11 eV to phonons, which is more than that, so it gives off no light. Of that relaxation, 0.28 eV is the correction for the cell's size, mostly for the ions' polarisation beyond it. The motion and its forces are only those within the cell. By the forces that set off that motion, the phonons' mean energy is 55 meV, and so the Huang–Rhys factor is 57. The two states' parabolas cross 0.00 eV up, which is the classical barrier to capture without light. Any error in HSE06's gap passes into these energies. This capture is at the level (−1/−2), 2.79 eV above the valence-band top and 3.11 eV below the conduction-band bottom. That isn't among the levels above, since the state at a charge of −2 misses being stable by 0.07 eV where it comes nearest. In that state, with one unpaired electron and 67% of the atoms' spin on one O, its 6 nearest O (at first 2.03 to 2.13 Å away) move by up to 0.3 Å outwards and 0.2 Å inwards.", "At a charge of +3, +2, +1, 0 and −1 at least one starting structure didn't settle, or rearranged the whole cell, and is left out. At a charge of −1 or above, the vacancy's holes can bond the anions around it in many ways. So further starting structures brought those anions together, or moved one towards the empty site. The most promising new structures, if any, were also relaxed in r²SCAN, and count where it finds them clearly lower. A still lower one isn't ruled out.", "These further numbers aren't settled. Another state at a charge of +3 isn't counted, since the whole cell rearranged. If it is counted, then by r²SCAN's own states, at +3, +2, +1, 0, −1, −2 and −3, (+3/+1) lies 1.09 eV above the valence-band top.", "The remaining notes are on the crystal's structure and ground state.", "Learned potentials relaxed some other structures of this formula and put them higher, and DFT didn't calculate them, so one may still be lower."], "on_the_method": {"known_error": "This sort of defect wasn't checked systematically, but donors' levels deeper than 0.1 eV were 0.4 eV from measured ones on average, and anion vacancies' 0.6 eV; formation energies were 0.5 eV off for Schottky and Frenkel pairs, nearly all in halides, and a like calculation of neutral oxygen vacancies was 0.8 eV off."}}, "run_times": {"this_property": ["Our DFT code, r²SCAN single point, 2 runs (60 atoms): 6 s (16 k-points) and 25 s (60 k-points) on 16 vCPUs.", "Our DFT code, HSE06 single point (60 atoms, 8 k-points): 3.4 min on 32 vCPUs (Intel Xeon).", "Our DFT code, r²SCAN single point with band energies (60 atoms, 36 k-points, bands at 4 k-points): 23 s on 16 vCPUs (Intel Xeon).", "Our DFT code, r²SCAN DFPT Γ-point phonons, permittivity and Born charges with their ground state (60 atoms, 16 k-points, further k-points of its own for the field's response): 6.0 min on 16 vCPUs (Intel Xeon).", "pydefect, finite-size charge corrections, 65 runs: 2 to 4 s each on 4 vCPUs, summing to 2.5 min.", "Its runs, timed or not, include those on the perfect crystal, and any on an element, but not those behind its hull of competing phases."]}}